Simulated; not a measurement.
{"formula": "Mg4Pd5Bi", "space_group": "P4/mmm", "property": "orbital make-up of the electronic states", "method": {"name": "r²SCAN, with Löwdin's projections of the states", "program": "our DFT code", "known_error": "In our tests on 61 crystals, our DFT code and VASP agreed within 0.05 eV on a centre and 1 point on a share nine times in ten, but another choice of orbitals often changes a share by 10 to 60% of itself, and typically moves a centre by 0.1 eV, or by 0.3 for an early metal's d and 0.7 for a metal's p."}, "notes": ["Our DFT code projects the states on free atoms' orbitals, made orthogonal by Löwdin's method, and our own script averages over energy, so counts and shares are approximate.", "A shell's centre is the mean energy of the middle 80% of its filled states, over all its element's atoms, and its marks are the means around their 10% and 90% points. Its count includes its share of the bonds, so a formally empty shell has one too.", "Energies are from the Fermi level, and states are counted down to −12 eV, or −17 for Bi 6s and Bi 6p. A shell may have gaps between its marks, so its centre is a mean and needn't be a level. Weight in a distant band can pull a mark far out, and the centre too.", "Densities of states are of both spins, and are converged to about 5%, except beside narrow peaks and in dips. Those at the Fermi level are averaged over about 0.1 eV, so beside a steep edge they take in its tail.", "These states are calculated without spin–orbit coupling, which would split Bi 6p."], "caution": "Some of these results are doubtful; see the notes after them.", "structure": {"cell": {"a": 3.229, "c": 16.12}, "sites": [["Mg", "2g", 0, 0, 0.0943], ["Mg", "2g", 0, 0, 0.2846], ["Pd", "1c", 0.5, 0.5, 0], ["Pd", "2h", 0.5, 0.5, 0.1882], ["Pd", "2h", 0.5, 0.5, 0.3754], ["Bi", "1b", 0, 0, 0.5]], "relaxed_in": "r²SCAN", "starting_structure": "a calculated one from the Alexandria database"}, "values": {"filled_shells": {"Pd 4d": {"electrons_per_atom": 9.6, "centre_eV": -3.05, "lower_mark_eV": -4.3, "upper_mark_eV": -1.9}, "Bi 6s": {"electrons_per_atom": 1.9, "centre_eV": -10.77, "lower_mark_eV": -13.2, "upper_mark_eV": -2.6}, "Bi 6p": {"electrons_per_atom": 3.2, "centre_eV": -3.67, "lower_mark_eV": -7.1, "upper_mark_eV": -0.7}}, "states_at_the_fermi_level_per_eV_per_atom": 0.36, "mean_states_per_eV_per_atom_in_ranges_from_the_fermi_level": {"−1.5 to 0 eV": 0.36, "−0.3 to 0 eV": 0.36, "0 to 0.3 eV": 0.33, "0 to 1.5 eV": 0.3}, "shares_at_the_fermi_level_percent": {"Pd 4d": 25, "Bi 6p": 15, "Bi 6s": 2, "the rest": 58}, "states_at_the_fermi_level_per_eV_per_atom_of_its_element": {"Pd 4d": 0.18, "Bi 6s": 0.073, "Bi 6p": 0.53}}, "ground_state": {"method": "r²SCAN", "program": "our DFT code", "energy_above_hull_meV_per_atom": 35, "magnetic_order": "none"}, "notes_on_the_results": {"notes": ["Within 1.5 eV of the Fermi level the density of states, per eV and atom and averaged over about 0.1 eV, is highest (0.61) at the lower end of that range. Within 1.5 eV of the Fermi level it is lowest (0.27) at +0.60 eV.", "The rest of the states lies in shells that aren't named, such as most elements' outer s, or in no orbital, as between the atoms. At the Fermi level it is so large that the named shells are a poor description. Most metals' empty p shells aren't projected on, so their neighbours' counts and shares take in part of that weight."]}, "run_times": {"this_property": ["Our DFT code, r²SCAN single point with density of states (10 atoms, 363 k-points, 1,600-point k-mesh for the density of states): 17 s on 16 vCPUs (AMD EPYC)."]}}